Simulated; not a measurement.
{"formula": "TiCr2", "space_group": "P6_3/mmc", "property": "the elastic constants, and the bulk, shear and Young's moduli, in a hybrid", "method": {"name": "small strains in a hybrid, starting from the crystal as relaxed in r²SCANh", "program": "dft", "run_in": "r²SCANh", "as_run": ["There are no reliable elastic constants in r²SCANh. The different strains' stresses disagree too much to give reliable elastic constants."], "in_general": "The crystal is strained slightly along each independent direction, in the hybrid that relaxed it and its own magnetic order. Each cell's atoms are relaxed on a coarse k-mesh, and r²SCAN's change of stress on a fine one corrects for that, except in a magnetic or correlated insulator, or where a strain nearly closes r²SCAN's gap. The moduli are Hill's means at 0 K. The DFT code relaxes the crystal and each strained cell's atoms, and gives the stresses. Our own scripts combine them and fit the constants.", "caveats": ["Those differ slightly, which adds to the error of any difference between the runs, and can by itself fail a check."]}, "caution": "Some of these results are doubtful; see the notes after them.", "structure": {"cell": {"a": 4.871, "c": 7.778}, "sites": [["Ti", "4f", "1/3", "2/3", 0.0602], ["Cr", "2a", 0, 0, 0], ["Cr", "6h", 0.8301, 0.6602, 0.25]], "relaxed_in": "r²SCANh", "starting_structure": "a measured one from the Crystallography Open Database"}, "values": {"bulk_modulus_in_GPa": null, "shear_modulus_in_GPa": null, "Young's_modulus_in_GPa": null}, "notes_on_the_results": {"notes": ["There are no reliable elastic constants in r²SCANh. The different strains' stresses disagree too much to give reliable elastic constants.", "A linear fit to the stresses all the same gives, in GPa, C₁₁ = −55.3, C₁₂ = −58.2, C₁₃ = 36.3, C₃₃ = 193, C₄₄ = 7.1 (atoms relaxed under strains of about 2%, x along a and y in the plane of a and b). By those the crystal would be mechanically unstable. These numbers may be far off, and don't count as results."]}, "run_times": {"this_calculation": ["r²SCAN relaxation in a fixed cell for the elastic constants, 10 runs (12 atoms, 1,152 k-points, spin-polarised): from 55 s (3 steps) to 23 min (5 steps) on 16 vCPUs, summing to 63 min.", "r²SCANh relaxation in a fixed cell for the elastic constants, 6 runs (12 atoms, 48 k-points, spin-polarised): from 5.3 min (6 steps) to 25 min (7 steps) on 16 vCPUs, summing to 66 min.", "r²SCAN single point for the elastic constants, 16 runs (12 atoms, spin-polarised): from 6 s to 19 s (both of those: 48 k-points) on 4 vCPUs (AMD EPYC), summing to 2.9 min.", "r²SCAN single point for the elastic constants, 9 runs (12 atoms, 1,152 k-points, spin-polarised): 43 s to 10 min each on 16 vCPUs, summing to 23 min.", "r²SCANh single point for the elastic constants, 4 runs (12 atoms, 75 k-points, spin-polarised): 3.6 to 25 min each on 16 vCPUs, summing to 58 min.", "Together these used 57 vCPU-hours."]}}